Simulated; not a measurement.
{"formula": "GaPuF6", "space_group": "R-3m", "property": "band gap", "method": {"name": "HSE06, without phonons or spin–orbit coupling", "program": "dft", "known_error": "We have no test on such magnets, and in our tests on four magnetic dioxides of actinides HSE06 missed the measured gap by 0.3 eV on average."}, "notes": ["HSE06 with spin–orbit coupling isn't set up here for magnets.", "Spin–orbit coupling, which is left out, splits a partly filled f shell, and may change this gap markedly.", "The remaining notes are on the crystal's structure and ground state.", "A partly filled 5f shell has several states in r²SCAN, and a calculation can end in one that is up to 0.1 eV per atom above the lowest, with another gap and another ranking of the magnetic orders. An order of the 5f electrons can distort a crystal far more here than it really does: in our tests it strained a cubic one by 3.5%.", "r²SCAN puts the filled 5f levels of plutonium too high and the empty ones too low, so the real gap may be much wider than r²SCAN's, as it was by 1.5 to 2 eV in our tests of three dioxides.", "r²SCAN can choose the wrong magnetic order, or give one to a crystal that really has none."], "caution": "Some of these results are doubtful; see the notes after them.", "values": {"band_gap_eV": 3.74, "gap_type": null, "least_direct_gap_eV": null, "band_gap_with_spin_orbit_eV": null}, "structure": {"cell": {"a": 5.77, "c": 15.116}, "sites": [["Ga", "3a", 0, 0, 0], ["Pu", "3b", 0, 0, 0.5], ["F", "18h", 0.1538, 0.8462, 0.0725]], "relaxed_in": "r²SCAN", "starting_structure": "a calculated one from the Alexandria database"}, "ground_state": {"method": "r²SCAN", "program": "dft", "energy_above_hull_meV_per_atom": 93, "band_gap_eV": 0.84, "magnetic_order": "ferromagnetic", "kind_of_order_is_decided_in_this_method": false}, "notes_on_the_results": {"notes": ["Whether the gap is direct is left open, since the calculated cell, of 16 atoms, is nearly 2 copies of a smaller one, whose bands it folds together.", "HSE06's state is the lower of two that were found with the d or f orbitals filled differently, by 2 meV per atom.", "The remaining notes are on the crystal's structure and ground state.", "The crystal's relaxation began in space group Fm-3m with 8 atoms in the primitive cell, and didn't keep that symmetry.", "The ground state's moments on plutonium are the spins alone, without the orbital moments that spin–orbit coupling brings. The real moments on plutonium, and their order, may be quite different, or they may vanish.", "The magnetic order is undecided, since the lowest states are too close to rank with confidence.", "The gap depends on the order: in r²SCAN and on the same k-points, another state, with opposed spins and no net moment, has a gap that is 0.06 eV wider."]}, "run_times": {"this_property": ["HSE06 single point with band energies, 2 runs (16 atoms, 32 k-points, bands at 1 k-point, spin-polarised): 2.0 to 2.5 min each on 16 vCPUs.", "PBEsol+U single point, 2 runs (16 atoms, 16 k-points, spin-polarised): 5 to 7 s each on 4 vCPUs (AMD EPYC).", "PBEsol+U search for the lowest filling of the orbitals (16 atoms, 16 k-points, spin-polarised, light settings): 67 s on 4 vCPUs (AMD EPYC).", "Together these used 79 vCPU-minutes."]}}